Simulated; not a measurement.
{"material": "amorphous Mg₀.₆Hf₀.₄O₀.₈₅N₀.₃₇ on SiGe", "family": "amorphous insulators on silicon, germanium and other cubic channels", "design": {"channel": "SiGe", "host": "Mg", "guest": "Hf", "share": 0.4, "nitrogen": 0.3}, "what": "one periodic stack of amorphous Mg₀.₆Hf₀.₄O₀.₈₅N₀.₃₇ and SiGe(001), with two interfaces", "formula": "Hf26Mg39Ge44N28O65Si44", "method": "A stack is periodic, with two abrupt interfaces on SiGe(001), and has no native oxide, interlayer, hydrogen or fixed charge. The insulator has just enough extra anions to take the electrons of the faces' cut bonds. The channel is an unstrained, ordered cell of eight atoms, and not a random alloy. The insulator was melted and quenched between the faces by the learned potential PET-MAD, with every mass set to 25 u, under restraints that keep the channel whole, its back bonds free of anions, the anions apart and the film unpolarised. Then r²SCAN relaxed it for up to about eight steps at one k-point, with the channel's inner planes held, and lined up the two sides by the potentials at their atoms. The insulator's edges are medians over 6 cells of the glass alone, which PET-MAD quenched and r²SCAN relaxed. They are from PBE0 with 1/ε∞ of exact exchange, in one snapshot of PET-MAD's zero-point and 300 K vibrations. The channel's edges are HSE06's at r²SCAN's lattice, with the valence edge raised as spin–orbit coupling raises r²SCAN's. The code is our DFT code, but for the channel's lattice and spin–orbit shift and the glass's ε∞, which are VASP's.", "check_against_measurements": {"summary": "This method failed its check, against internal photoemission from one group on 12 channels and photoemission from seven groups on silicon. Between channels, a change in the insulator's conduction edge over the channel's valence edge was 0.68 eV off (root mean square), where 0.5 was allowed and predicting no change gives 0.70. A change of insulator was 0.69 eV off for electrons, against 0.64, and 0.87 for holes, against 0.92. Without silica, both were about twice as far off as predicting no change. Against internal photoemission, the conduction edges of insulators other than silica lay 0.5 eV too low on silicon, on average, and 0.5 eV too high on germanium. Barriers for holes were 0.7 eV too high on average, and Al₂O₃'s and HfO₂'s on silicon 0.9 to 2.3 eV too high. Nine of the alloy channels weren't compared, SiGe among them. The channel's gap, which the barrier for electrons subtracts, is unchecked, as are the density, the permittivity and the bonds.", "properties": {}}, "caveats": ["The potential feels no long-range field, and it sets where the ions near the interface end up, and so the interface's dipole. Melting eight pairs again in r²SCAN moved their mean barriers by up to 0.7 eV, and the standard errors leave that out.", "A stack has a gap if r²SCAN gives it over 0.3 eV at its one k-point. The others are averaged in, and the mean is unsound if they are the majority.", "By our own rule, a cell is partly crystallised if its cations' strongest Bragg peak is over half a perfect crystal's. Glassy ones have 0.15 to 0.4 of it, and some lie between.", "The hybrid's gaps of these glasses can miss those of real films by about 2 eV either way. Silica's is 9.9 eV against a measured 8.9 (Afanas'ev and Stesmans, 2000)."], "this_stack": {"electron_barrier_ev": 1.647, "hole_barrier_ev": 1.791, "r2scan_gap_at_one_k_point_ev": 1.068}, "mean_of_all_stacks": {"electron_barrier_ev": 1.57, "hole_barrier_ev": 1.868, "percent_with_a_gap": 70.0}, "partly_crystallised": false, "strongest_bragg_peak_of_the_cations": 0.26, "mean_atom_of_the_channel_faces": {"bonds_to_insulator_anions": 2.0, "bonds_to_insulator_cations": 0.25, "bonds_along_the_face": 0.0, "share_with_under_four_bonds": 0.0}, "largest_force_left_ev_angstrom": 0.053, "quench_ps": 14.4, "structure_from_learned_potential": {"lattice_angstrom": [[11.106, 0.0, 0.0], [0.0, 11.106, 0.0], [0.0, 0.0, 31.741]], "sites_fractional": [["Si", 0.0437, 0.0122, 0.4383], ["Ge", 0.2359, 0.2526, 0.4377], ["Si", 0.0242, 0.5283, 0.4295], ["Ge", 0.2415, 0.7248, 0.4376], ["Si", 0.5269, 0.0201, 0.4426], ["Ge", 0.7451, 0.2199, 0.4326], ["Si", 0.5515, 0.5131, 0.4466], ["Ge", 0.7575, 0.7092, 0.443], ["Si", 0.1263, 0.3815, 0.3901], ["Ge", 0.3859, 0.1261, 0.3977], ["Si", 0.1353, 0.8698, 0.3929], ["Ge", 0.4028, 0.619, 0.3999], ["Si", 0.6261, 0.3727, 0.3959], ["Ge", 0.8941, 0.108, 0.392], ["Si", 0.6298, 0.8672, 0.4017], ["Ge", 0.8822, 0.6279, 0.3881], ["Si", 0.0035, 0.2507, 0.3495], ["Ge", 0.254, 0.0047, 0.351], ["Si", 0.0066, 0.7566, 0.3484], ["Ge", 0.2601, 0.507, 0.3512], ["Si", 0.5031, 0.2514, 0.3513], ["Ge", 0.7467, 0.9929, 0.3521], ["Si", 0.5083, 0.7531, 0.3531], ["Ge", 0.747, 0.4979, 0.3498], ["Si", 0.1223, 0.125, 0.3062], ["Ge", 0.3778, 0.375, 0.3062], ["Si", 0.1223, 0.625, 0.3062], ["Ge", 0.3778, 0.875, 0.3062], ["Si", 0.6223, 0.125, 0.3062], ["Ge", 0.8778, 0.375, 0.3062], ["Si", 0.6223, 0.625, 0.3062], ["Ge", 0.8778, 0.875, 0.3062], ["Si", 0.0027, 0.0, 0.2624], ["Ge", 0.2472, 0.25, 0.2624], ["Si", 0.0027, 0.5, 0.2624], ["Ge", 0.2472, 0.75, 0.2624], ["Si", 0.5027, 0.0, 0.2624], ["Ge", 0.7472, 0.25, 0.2624], ["Si", 0.5027, 0.5, 0.2624], ["Ge", 0.7472, 0.75, 0.2624], ["Si", 0.1223, 0.375, 0.2187], ["Ge", 0.3778, 0.125, 0.2187], ["Si", 0.1223, 0.875, 0.2187], ["Ge", 0.3778, 0.625, 0.2187], ["Si", 0.6223, 0.375, 0.2187], ["Ge", 0.8778, 0.125, 0.2187], ["Si", 0.6223, 0.875, 0.2187], ["Ge", 0.8778, 0.625, 0.2187], ["Si", 0.0027, 0.25, 0.1749], ["Ge", 0.2472, 0.0, 0.1749], ["Si", 0.0027, 0.75, 0.1749], ["Ge", 0.2472, 0.5, 0.1749], ["Si", 0.5027, 0.25, 0.1749], ["Ge", 0.7472, 0.0, 0.1749], ["Si", 0.5027, 0.75, 0.1749], ["Ge", 0.7472, 0.5, 0.1749], ["Si", 0.1223, 0.125, 0.1312], ["Ge", 0.3778, 0.375, 0.1312], ["Si", 0.1223, 0.625, 0.1312], ["Ge", 0.3778, 0.875, 0.1312], ["Si", 0.6223, 0.125, 0.1312], ["Ge", 0.8778, 0.375, 0.1312], ["Si", 0.6223, 0.625, 0.1312], ["Ge", 0.8778, 0.875, 0.1312], ["Si", 0.0072, 0.9931, 0.086], ["Ge", 0.2438, 0.252, 0.0866], ["Si", 0.0037, 0.4997, 0.0879], ["Ge", 0.2518, 0.7451, 0.084], ["Si", 0.5014, 0.003, 0.0878], ["Ge", 0.7457, 0.249, 0.0881], ["Si", 0.4985, 0.5059, 0.0858], ["Ge", 0.7514, 0.7472, 0.0851], ["Si", 0.109, 0.3677, 0.0424], ["Ge", 0.3822, 0.1357, 0.0441], ["Si", 0.126, 0.87, 0.039], ["Ge", 0.3784, 0.6186, 0.0346], ["Si", 0.6225, 0.3807, 0.0453], ["Ge", 0.8749, 0.1162, 0.046], ["Si", 0.6128, 0.8707, 0.0441], ["Ge", 0.8987, 0.6307, 0.0418], ["Si", 0.9616, 0.2583, 0.0009], ["Ge", 0.2553, 0.0112, 0.9998], ["Si", 0.0489, 0.7178, 0.9907], ["Ge", 0.2214, 0.4913, 0.994], ["Si", 0.5252, 0.2413, 0.0006], ["Ge", 0.731, 0.0064, 0.0015], ["Si", 0.4769, 0.7861, 0.9945], ["Ge", 0.7646, 0.4964, 0.0043], ["Hf", 0.5865, 0.0949, 0.5339], ["N", 0.1681, 0.8841, 0.6946], ["Mg", 0.151, 0.2159, 0.7534], ["Mg", 0.8851, 0.7331, 0.7537], ["O", 0.7533, 0.9891, 0.9453], ["Hf", 0.2374, 0.5954, 0.9017], ["Mg", 0.0947, 0.9002, 0.7566], ["O", 0.5306, 0.2664, 0.6466], ["N", 0.6787, 0.5788, 0.4689], ["Hf", 0.73, 0.5476, 0.6736], ["Mg", 0.0534, 0.6125, 0.8269], ["Hf", 0.7566, 0.9546, 0.6913], ["Hf", 0.4774, 0.5582, 0.8365], ["O", 0.3259, 0.2958, 0.8599], ["Hf", 0.2606, 0.7325, 0.6698], ["O", 0.5701, 0.2026, 0.832], ["O", 0.7571, 0.6963, 0.7964], ["O", 0.6492, 0.8378, 0.7263], ["O", 0.9819, 0.2878, 0.7241], ["Mg", 0.2488, 0.6815, 0.5619], ["O", 0.1081, 0.7737, 0.5448], ["O", 0.0661, 0.2892, 0.5256], ["O", 0.392, 0.7789, 0.5608], ["O", 0.0998, 0.5161, 0.6858], ["Mg", 0.5285, 0.8474, 0.5958], ["Hf", 0.7163, 0.2988, 0.8373], ["O", 0.4779, 0.0092, 0.575], ["Mg", 0.6131, 0.5857, 0.535], ["Hf", 0.9519, 0.0394, 0.8208], ["N", 0.9921, 0.9715, 0.4861], ["N", 0.4198, 0.544, 0.8986], ["Mg", 0.784, 0.8309, 0.532], ["N", 0.3285, 0.9935, 0.8522], ["Mg", 0.2453, 0.431, 0.8268], ["O", 0.1999, 0.1876, 0.6944], ["O", 0.1195, 0.3672, 0.7891], ["O", 0.2653, 0.336, 0.4858], ["N", 0.9046, 0.8611, 0.5899], ["N", 0.5986, 0.5073, 0.7153], ["Hf", 0.6237, 0.3294, 0.5968], ["N", 0.6913, 0.9298, 0.8389], ["Hf", 0.8134, 0.0341, 0.595], ["O", 0.2692, 0.3241, 0.5846], ["Mg", 0.8429, 0.211, 0.7525], ["Mg", 0.9802, 0.6496, 0.6761], ["N", 0.1408, 0.6142, 0.966], ["Mg", 0.8301, 0.8115, 0.8452], ["Mg", 0.8795, 0.0931, 0.9172], ["O", 0.2444, 0.8396, 0.7824], ["Hf", 0.895, 0.4315, 0.6018], ["Mg", 0.152, 0.2335, 0.9325], ["Mg", 0.0529, 0.8298, 0.9004], ["O", 0.96, 0.4583, 0.4701], ["Hf", 0.0266, 0.906, 0.6511], ["N", 0.1193, 0.6201, 0.4588], ["O", 0.7619, 0.4293, 0.5561], ["O", 0.9036, 0.8218, 0.6925], ["Mg", 0.4491, 0.2795, 0.797], ["Mg", 0.5284, 0.0805, 0.7319], ["N", 0.6775, 0.9338, 0.6353], ["O", 0.2116, 0.0432, 0.546], ["Mg", 0.2389, 0.6694, 0.7655], ["N", 0.4878, 0.7381, 0.8254], ["O", 0.8569, 0.7467, 0.4855], ["N", 0.2382, 0.0707, 0.9457], ["Mg", 0.2554, 0.0303, 0.6731], ["Hf", 0.1976, 0.4359, 0.6381], ["Hf", 0.9563, 0.1546, 0.5043], ["O", 0.922, 0.492, 0.8022], ["Mg", 0.7244, 0.5163, 0.7692], ["Mg", 0.3946, 0.3637, 0.9138], ["N", 0.7374, 0.5376, 0.9508], ["N", 0.8774, 0.2096, 0.8161], ["N", 0.1122, 0.0645, 0.7933], ["O", 0.0632, 0.65, 0.7626], ["O", 0.956, 0.7009, 0.8681], ["Hf", 0.384, 0.3906, 0.5356], ["O", 0.5066, 0.4867, 0.5762], ["O", 0.8536, 0.4154, 0.874], ["O", 0.3115, 0.1766, 0.7848], ["O", 0.9046, 0.0496, 0.658], ["Hf", 0.9942, 0.3495, 0.8415], ["N", 0.9627, 0.1118, 0.5642], ["Hf", 0.0016, 0.4692, 0.7427], ["O", 0.3924, 0.4535, 0.7904], ["O", 0.1119, 0.4743, 0.8702], ["Mg", 0.8558, 0.6672, 0.9261], ["O", 0.7301, 0.3385, 0.7616], ["Mg", 0.0281, 0.2003, 0.6711], ["Mg", 0.3212, 0.9978, 0.7799], ["Hf", 0.1112, 0.4626, 0.5115], ["Mg", 0.9958, 0.698, 0.5843], ["O", 0.0133, 0.527, 0.5597], ["N", 0.7505, 0.3871, 0.6442], ["N", 0.6395, 0.4727, 0.8309], ["O", 0.6266, 0.1336, 0.9918], ["O", 0.2634, 0.5313, 0.5328], ["N", 0.6824, 0.1632, 0.5884], ["Mg", 0.035, 0.7766, 0.4881], ["O", 0.6313, 0.1231, 0.4566], ["N", 0.7067, 0.1211, 0.714], ["Hf", 0.2307, 0.1449, 0.8409], ["Hf", 0.425, 0.4712, 0.7267], ["O", 0.9918, 0.1955, 0.9556], ["Mg", 0.6128, 0.1361, 0.9284], ["O", 0.5138, 0.2646, 0.5405], ["Mg", 0.5324, 0.034, 0.8422], ["O", 0.5187, 0.002, 0.9068], ["Hf", 0.3168, 0.7958, 0.838], ["O", 0.7396, 0.9966, 0.5336], ["O", 0.8731, 0.604, 0.6257], ["O", 0.8108, 0.2572, 0.484], ["Mg", 0.5935, 0.6162, 0.9234], ["Mg", 0.8009, 0.4353, 0.4952], ["O", 0.4853, 0.4729, 0.4898], ["Hf", 0.6176, 0.8327, 0.7932], ["O", 0.7445, 0.2204, 0.9005], ["O", 0.2441, 0.3961, 0.9466], ["N", 0.4841, 0.2793, 0.7329], ["Mg", 0.7939, 0.3727, 0.9289], ["N", 0.3541, 0.6462, 0.7167], ["O", 0.4157, 0.7862, 0.6454], ["O", 0.2764, 0.5935, 0.6188], ["O", 0.9583, 0.9695, 0.8788], ["O", 0.6205, 0.6677, 0.6448], ["O", 0.0849, 0.2129, 0.8733], ["Mg", 0.5257, 0.7394, 0.6945], ["Mg", 0.7533, 0.7625, 0.615], ["O", 0.3309, 0.4032, 0.676], ["O", 0.969, 0.7811, 0.9534], ["Mg", 0.0525, 0.943, 0.5513], ["Mg", 0.7877, 0.5752, 0.8483], ["O", 0.6577, 0.7391, 0.5621], ["O", 0.3732, 0.8891, 0.9822], ["O", 0.2635, 0.8242, 0.4812], ["O", 0.9294, 0.8882, 0.7848], ["O", 0.4995, 0.2726, 0.951], ["O", 0.0901, 0.7332, 0.6362], ["O", 0.495, 0.9762, 0.7793], ["N", 0.4726, 0.9919, 0.4904], ["O", 0.8594, 0.358, 0.9873], ["Hf", 0.6425, 0.2983, 0.7053], ["Hf", 0.1302, 0.1893, 0.5811], ["Mg", 0.5496, 0.0826, 0.633], ["N", 0.0426, 0.3242, 0.6212], ["Mg", 0.3768, 0.234, 0.6837], ["Mg", 0.4593, 0.6185, 0.6153], ["O", 0.4265, 0.0607, 0.6796], ["O", 0.1301, 0.052, 0.6268], ["O", 0.1121, 0.1448, 0.4522], ["N", 0.2439, 0.7886, 0.9001], ["Hf", 0.3443, 0.9489, 0.9168], ["N", 0.8599, 0.5687, 0.7187], ["Hf", 0.3415, 0.925, 0.5273], ["N", 0.2507, 0.6226, 0.832], ["O", 0.5452, 0.7666, 0.95], ["O", 0.7226, 0.7116, 0.8888], ["Mg", 0.6487, 0.8735, 0.9051]]}, "structure_after_r2scan": {"lattice_angstrom": [[11.106, 0.0, 0.0], [0.0, 11.106, 0.0], [0.0, 0.0, 31.741]], "sites_fractional": [["Si", 0.0408, 0.0159, 0.4403], ["Ge", 0.2348, 0.25, 0.4367], ["Si", 0.0156, 0.5314, 0.4318], ["Ge", 0.2355, 0.725, 0.438], ["Si", 0.5201, 0.021, 0.4413], ["Ge", 0.7362, 0.225, 0.4324], ["Si", 0.5391, 0.5183, 0.4448], ["Ge", 0.7472, 0.7143, 0.4425], ["Si", 0.1197, 0.382, 0.3924], ["Ge", 0.3833, 0.1284, 0.3963], ["Si", 0.1289, 0.8701, 0.394], ["Ge", 0.3954, 0.6228, 0.3985], ["Si", 0.6201, 0.3746, 0.3956], ["Ge", 0.89, 0.1128, 0.3944], ["Si", 0.6251, 0.8694, 0.401], ["Ge", 0.8755, 0.6285, 0.3889], ["Si", 0.0017, 0.2506, 0.35], ["Ge", 0.2506, 0.0025, 0.3512], ["Si", 0.004, 0.7547, 0.3487], ["Ge", 0.2549, 0.5039, 0.3515], ["Si", 0.5019, 0.2513, 0.3502], ["Ge", 0.7469, 0.9938, 0.3522], ["Si", 0.5057, 0.7534, 0.352], ["Ge", 0.7447, 0.4967, 0.3494], ["Si", 0.1223, 0.125, 0.3062], ["Ge", 0.3778, 0.375, 0.3062], ["Si", 0.1223, 0.625, 0.3062], ["Ge", 0.3778, 0.875, 0.3062], ["Si", 0.6223, 0.125, 0.3062], ["Ge", 0.8778, 0.375, 0.3062], ["Si", 0.6223, 0.625, 0.3062], ["Ge", 0.8778, 0.875, 0.3062], ["Si", 0.0027, 0.0, 0.2624], ["Ge", 0.2472, 0.25, 0.2624], ["Si", 0.0027, 0.5, 0.2624], ["Ge", 0.2472, 0.75, 0.2624], ["Si", 0.5027, 0.0, 0.2624], ["Ge", 0.7472, 0.25, 0.2624], ["Si", 0.5027, 0.5, 0.2624], ["Ge", 0.7472, 0.75, 0.2624], ["Si", 0.1223, 0.375, 0.2187], ["Ge", 0.3778, 0.125, 0.2187], ["Si", 0.1223, 0.875, 0.2187], ["Ge", 0.3778, 0.625, 0.2187], ["Si", 0.6223, 0.375, 0.2187], ["Ge", 0.8778, 0.125, 0.2187], ["Si", 0.6223, 0.875, 0.2187], ["Ge", 0.8778, 0.625, 0.2187], ["Si", 0.0027, 0.25, 0.1749], ["Ge", 0.2472, 0.0, 0.1749], ["Si", 0.0027, 0.75, 0.1749], ["Ge", 0.2472, 0.5, 0.1749], ["Si", 0.5027, 0.25, 0.1749], ["Ge", 0.7472, 0.0, 0.1749], ["Si", 0.5027, 0.75, 0.1749], ["Ge", 0.7472, 0.5, 0.1749], ["Si", 0.1223, 0.125, 0.1312], ["Ge", 0.3778, 0.375, 0.1312], ["Si", 0.1223, 0.625, 0.1312], ["Ge", 0.3778, 0.875, 0.1312], ["Si", 0.6223, 0.125, 0.1312], ["Ge", 0.8778, 0.375, 0.1312], ["Si", 0.6223, 0.625, 0.1312], ["Ge", 0.8778, 0.875, 0.1312], ["Si", 0.0054, 0.9933, 0.0863], ["Ge", 0.2429, 0.2525, 0.0871], ["Si", 0.0014, 0.5004, 0.088], ["Ge", 0.2504, 0.7455, 0.0839], ["Si", 0.5002, 0.0041, 0.0879], ["Ge", 0.7448, 0.249, 0.0883], ["Si", 0.4971, 0.5062, 0.086], ["Ge", 0.7501, 0.7482, 0.0855], ["Si", 0.106, 0.3661, 0.0429], ["Ge", 0.3796, 0.1356, 0.0441], ["Si", 0.1221, 0.8688, 0.039], ["Ge", 0.3755, 0.6178, 0.0341], ["Si", 0.6204, 0.3804, 0.0458], ["Ge", 0.872, 0.1147, 0.0458], ["Si", 0.6112, 0.8707, 0.0441], ["Ge", 0.8939, 0.6301, 0.0416], ["Si", 0.9561, 0.2591, 0.0014], ["Ge", 0.2537, 0.0077, 0.001], ["Si", 0.0405, 0.7178, 0.9912], ["Ge", 0.2141, 0.4919, 0.9947], ["Si", 0.5224, 0.2417, 0.0011], ["Ge", 0.7259, 0.0076, 0.0016], ["Si", 0.4739, 0.7865, 0.995], ["Ge", 0.7599, 0.4954, 0.0043], ["Hf", 0.5815, 0.0991, 0.5322], ["N", 0.1579, 0.8825, 0.6957], ["Mg", 0.1412, 0.2159, 0.7533], ["Mg", 0.8755, 0.7305, 0.7537], ["O", 0.7487, 0.9891, 0.9459], ["Hf", 0.2293, 0.596, 0.9016], ["Mg", 0.0842, 0.8981, 0.7572], ["O", 0.5214, 0.2679, 0.6449], ["N", 0.6592, 0.591, 0.469], ["Hf", 0.7151, 0.5509, 0.6719], ["Mg", 0.0444, 0.6113, 0.8267], ["Hf", 0.7432, 0.9515, 0.6925], ["Hf", 0.4651, 0.5592, 0.8364], ["O", 0.3148, 0.2981, 0.861], ["Hf", 0.247, 0.731, 0.6688], ["O", 0.5595, 0.204, 0.832], ["O", 0.7465, 0.6964, 0.7959], ["O", 0.635, 0.8342, 0.7257], ["O", 0.9713, 0.2866, 0.7241], ["Mg", 0.2408, 0.6767, 0.5569], ["O", 0.0985, 0.7712, 0.5449], ["O", 0.0429, 0.2758, 0.5244], ["O", 0.403, 0.7538, 0.5575], ["O", 0.0851, 0.5157, 0.6837], ["Mg", 0.5243, 0.8451, 0.5979], ["Hf", 0.7062, 0.3002, 0.8354], ["O", 0.474, 0.0014, 0.5729], ["Mg", 0.5535, 0.6355, 0.5294], ["Hf", 0.9439, 0.0403, 0.8211], ["N", 0.9888, 0.975, 0.4882], ["N", 0.4114, 0.545, 0.899], ["Mg", 0.7823, 0.8473, 0.5305], ["N", 0.3199, 0.9944, 0.8526], ["Mg", 0.2346, 0.4307, 0.8266], ["O", 0.1921, 0.1837, 0.6951], ["O", 0.1097, 0.3673, 0.7889], ["O", 0.2561, 0.324, 0.487], ["N", 0.8924, 0.8631, 0.5893], ["N", 0.5846, 0.5082, 0.714], ["Hf", 0.6163, 0.3306, 0.5949], ["N", 0.681, 0.9294, 0.8386], ["Hf", 0.8066, 0.0359, 0.5996], ["O", 0.2574, 0.3247, 0.5828], ["Mg", 0.8314, 0.2102, 0.7519], ["Mg", 0.9647, 0.6494, 0.6752], ["N", 0.1338, 0.6147, 0.9675], ["Mg", 0.8225, 0.8113, 0.8434], ["Mg", 0.8725, 0.0958, 0.917], ["O", 0.2331, 0.8384, 0.7831], ["Hf", 0.888, 0.4267, 0.6039], ["Mg", 0.146, 0.2331, 0.9322], ["Mg", 0.0445, 0.8309, 0.9007], ["O", 0.9468, 0.4696, 0.4734], ["Hf", 0.0174, 0.9052, 0.6526], ["N", 0.1122, 0.6242, 0.4587], ["O", 0.7666, 0.4078, 0.5583], ["O", 0.8934, 0.8231, 0.6946], ["Mg", 0.4412, 0.2818, 0.7956], ["Mg", 0.5158, 0.0819, 0.7313], ["N", 0.6671, 0.9323, 0.6362], ["O", 0.2122, 0.034, 0.5475], ["Mg", 0.2297, 0.6685, 0.7653], ["N", 0.4787, 0.7384, 0.8262], ["O", 0.8475, 0.7539, 0.4845], ["N", 0.2328, 0.0701, 0.9476], ["Mg", 0.2473, 0.0278, 0.6725], ["Hf", 0.1854, 0.437, 0.6353], ["Hf", 0.9084, 0.1341, 0.51], ["O", 0.9107, 0.4916, 0.8015], ["Mg", 0.7095, 0.5167, 0.7673], ["Mg", 0.3866, 0.3652, 0.9144], ["N", 0.7316, 0.5356, 0.9507], ["N", 0.868, 0.2091, 0.8159], ["N", 0.1043, 0.0638, 0.7935], ["O", 0.0538, 0.6474, 0.7623], ["O", 0.9501, 0.7028, 0.8678], ["Hf", 0.3751, 0.3902, 0.5336], ["O", 0.4965, 0.4901, 0.5731], ["O", 0.8425, 0.4158, 0.8729], ["O", 0.3038, 0.1777, 0.7852], ["O", 0.8933, 0.0489, 0.6593], ["Hf", 0.9843, 0.3499, 0.8409], ["N", 0.9541, 0.1062, 0.5685], ["Hf", 0.9887, 0.4686, 0.7413], ["O", 0.3808, 0.4546, 0.7894], ["O", 0.1007, 0.4744, 0.8701], ["Mg", 0.8501, 0.6648, 0.9247], ["O", 0.7166, 0.3369, 0.7622], ["Mg", 0.0226, 0.1991, 0.6712], ["Mg", 0.3083, 0.9985, 0.7794], ["Hf", 0.0953, 0.4466, 0.5135], ["Mg", 0.9852, 0.6967, 0.5842], ["O", 0.0123, 0.5205, 0.5639], ["N", 0.7386, 0.3873, 0.6452], ["N", 0.6267, 0.4734, 0.8303], ["O", 0.6231, 0.1352, 0.9917], ["O", 0.2491, 0.5236, 0.531], ["N", 0.6697, 0.159, 0.5878], ["Mg", 0.0259, 0.7769, 0.4879], ["O", 0.6226, 0.1248, 0.4555], ["N", 0.6946, 0.1199, 0.7142], ["Hf", 0.2231, 0.1464, 0.8409], ["Hf", 0.4118, 0.4697, 0.7253], ["O", 0.986, 0.1974, 0.956], ["Mg", 0.605, 0.1361, 0.928], ["O", 0.5087, 0.2649, 0.5381], ["Mg", 0.5226, 0.0349, 0.8417], ["O", 0.5116, 0.0007, 0.9074], ["Hf", 0.3076, 0.7969, 0.8382], ["O", 0.7531, 0.0234, 0.5267], ["O", 0.8581, 0.6063, 0.6249], ["O", 0.7914, 0.268, 0.4837], ["Mg", 0.5871, 0.6148, 0.9229], ["Mg", 0.7824, 0.4447, 0.4974], ["O", 0.4647, 0.4821, 0.4868], ["Hf", 0.6063, 0.8326, 0.7933], ["O", 0.7371, 0.2197, 0.9006], ["O", 0.2364, 0.3963, 0.9477], ["N", 0.4718, 0.2814, 0.7313], ["Mg", 0.7877, 0.3713, 0.9283], ["N", 0.3417, 0.6462, 0.7155], ["O", 0.3984, 0.7905, 0.6442], ["O", 0.2615, 0.597, 0.6168], ["O", 0.9504, 0.9714, 0.8791], ["O", 0.6039, 0.6704, 0.6415], ["O", 0.0748, 0.2121, 0.8732], ["Mg", 0.5104, 0.7392, 0.6932], ["Mg", 0.7445, 0.7616, 0.612], ["O", 0.3173, 0.4044, 0.6739], ["O", 0.9613, 0.7787, 0.9535], ["Mg", 0.0512, 0.941, 0.5532], ["Mg", 0.7765, 0.5746, 0.8464], ["O", 0.6514, 0.7595, 0.5587], ["O", 0.3702, 0.8885, 0.9827], ["O", 0.2675, 0.8141, 0.4837], ["O", 0.9204, 0.8857, 0.7866], ["O", 0.4929, 0.2747, 0.9521], ["O", 0.0748, 0.7354, 0.6365], ["O", 0.483, 0.9754, 0.779], ["N", 0.4675, 0.9914, 0.4896], ["O", 0.8535, 0.3576, 0.9879], ["Hf", 0.6319, 0.2989, 0.7039], ["Hf", 0.1196, 0.1869, 0.579], ["Mg", 0.5398, 0.0827, 0.6318], ["N", 0.0357, 0.3178, 0.6215], ["Mg", 0.3662, 0.2355, 0.6812], ["Mg", 0.442, 0.6193, 0.6123], ["O", 0.4178, 0.0616, 0.6783], ["O", 0.1214, 0.0466, 0.6267], ["O", 0.1313, 0.1298, 0.4482], ["N", 0.2361, 0.7888, 0.9008], ["Hf", 0.336, 0.9496, 0.9167], ["N", 0.8457, 0.5671, 0.7178], ["Hf", 0.3436, 0.9209, 0.5281], ["N", 0.2449, 0.6218, 0.8327], ["O", 0.5419, 0.765, 0.9507], ["O", 0.7156, 0.71, 0.8884], ["Mg", 0.6424, 0.8729, 0.9042]]}, "definitions": "The barrier for holes is the channel's valence edge less the insulator's, and that for electrons is the insulator's conduction edge less the channel's. By our own rule, the glass's valence edge passes over one filled level for every 20 anions, which in oxides usually puts it 0.2 to 0.7 eV under the highest, and with nitrogen can put it further. Its conduction edge passes over up to as many empty levels that are spread over fewer than ten atoms.", "run_times": ["r²SCAN and HSE06 on the channel's crystal in our DFT code (8 atoms): 40 s on 16 vCPUs (AMD EPYC).", "melt, quench and vibrations of the glass with PET-MAD, 6 runs (122 atoms): 2,078 to 2,417 s each on 4 vCPUs (AMD EPYC).", "r²SCAN relaxation of the glass in our DFT code, 6 runs (122 atoms): 138 to 551 s each on 16 vCPUs (AMD EPYC).", "levels of the glass in our DFT code, once with HSE06 and twice with dielectric-dependent PBE0, 6 runs (122 atoms): 634 to 1,197 s each on 16 vCPUs (AMD EPYC).", "melt and quench of the insulator on the channel with PET-MAD, 10 runs (246 atoms): 871 to 1,387 s each on 16 vCPUs (AMD EPYC, Intel Xeon).", "r²SCAN relaxation of the stack in our DFT code, 10 runs (246 atoms): 248 to 1,042 s each on 16 vCPUs (AMD EPYC, Intel Xeon)."]}